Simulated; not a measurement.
{"formula": "HfO2", "space_group": "P2_12_12", "property": "electric field gradients and quadrupole couplings", "method": {"name": "r²SCAN", "program": "dft", "known_error": "In our tests on 74 crystals, 83 quadrupole couplings of various elements lay typically 10% from the measured ones, and within 25% four times in five, though small ones can be far off."}, "notes": ["The gradients are for atoms at rest. Vzz is the tensor's principal value of largest size. A coupling is the size of eQVzz/h, for the isotope's tabulated quadrupole moment Q (Stone, IAEA, INDC(NDS)-0833, 2021). A site's number counts its element's sites in the structure's order.", "Spin–orbit coupling is left out, which can move the gradients at and beside Hf. In our tests it moved some heavy elements' by next to nothing, and Bi's in Bi₂Se₃ by over half.", "The remaining notes are on the crystal's structure and ground state.", "The gap in r²SCAN is typically 20 to 30% too narrow, by our tests."], "values": {"sites": {"Hf": {"Vzz_1e21_V_per_m2": 34.4, "asymmetry": 0.33, "isotope": "177Hf", "quadrupole_coupling_size_MHz": 2804, "highest_NQR_line_MHz": 594}, "O1": {"Vzz_1e21_V_per_m2": -2.9, "asymmetry": 0.47, "Vzz_axis": "at 68° to its shortest bond (to Hf)", "isotope": "17O", "quadrupole_coupling_size_MHz": 1.8, "highest_NQR_line_MHz": 0.518}, "O2": {"Vzz_1e21_V_per_m2": -2.56, "asymmetry": 0.11, "Vzz_axis": "along a", "isotope": "17O", "quadrupole_coupling_size_MHz": 1.59, "highest_NQR_line_MHz": 0.475}, "O3": {"Vzz_1e21_V_per_m2": -3.95, "asymmetry": 0.65, "Vzz_axis": "at 65° to its shortest bond (to Hf)", "isotope": "17O", "quadrupole_coupling_size_MHz": 2.44, "highest_NQR_line_MHz": 0.685}}}, "structure": {"cell": {"a": 5.007, "b": 5.251, "c": 4.959}, "sites": [["Hf", "4c", 0.2344, 0.2181, 0.2282], ["O", "2a", 0, 0, 0.9341], ["O", "2b", 0, 0.5, 0.0326], ["O", "4c", 0.2175, 0.8553, 0.3987]], "relaxed_in": "r²SCAN", "starting_structure": "a calculated one from the Materials Project"}, "ground_state": {"method": "r²SCAN", "program": "dft", "energy_above_hull_meV_per_atom": 81, "magnetic_order": "none"}, "notes_on_the_results": {"notes": ["By Löwdin's projections, O1's p orbital along the axis of Vzz holds 1.71 electrons, and the two across it 1.65 each on average; O2's p orbital along the axis of Vzz holds 1.69 electrons, and the two across it 1.65 each on average; O3's p orbital along the axis of Vzz holds 1.73 electrons, and the two across it 1.64 each on average. These counts move charge from anions to cations, so they compare only between sites with like neighbours, and to about 0.03 electron. In our tests an imbalance of under 0.2 electron followed the gradient poorly.", "The remaining notes are on the crystal's structure and ground state.", "The crystal lies 81 meV per atom above another structure of this formula, a measured one (COD 1528988) in space group P2_1/c."]}, "run_times": {"this_property": ["r²SCAN single point with electric field gradients (12 atoms, 300 k-points): 28 s on 4 vCPUs (Intel Xeon).", "r²SCAN single point (12 atoms, 300 k-points): 41 s on 4 vCPUs (Intel Xeon).", "Together these used 4.6 vCPU-minutes."]}}